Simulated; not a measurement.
{"material": "amorphous Zn₆₀Sn₃₀In₁₀ oxide", "family": "amorphous oxide semiconductors", "design": {"base": "Zn", "second": "In", "second_percent": 10, "third": "Sn", "third_percent": 30, "fourth": null, "fourth_percent": 0}, "nominal_atomic_percent": {"In": 4.26, "O": 57.45, "Sn": 12.77, "Zn": 25.53}, "method": "One cell of this glass, which learned potentials quenched from the melt and DFT then relaxed. One cell's values scatter about the glass's. Springs kept the hot anions from pairing. So fast a quench leaves more disorder than a real glass has, and the composition may really crystallise or unmix. VASP then calculated the cells in r²SCAN+rVV10 at one k-point, without spin. A cell counts as relaxed if no force is over 0.15 eV/Å. A learned potential proposes how the ions follow a strain or a field, and directions in which it slides are pinned. That can leave one cell's modulus a fifth too high. The moduli are Voigt's averages, an upper bound. Neighbours are counted within 1.32 times the cation's usual distance to its three nearest anions, and their means are over the cations. The mean bond length averages each kind of bond's median. The formation energy is from the elements' crystals and molecules, whose runs had their own cutoff and k-meshes, with no correction. The electrons' responses are plain r²SCAN's. ε∞ is from our DFT code, by perturbation theory on a 3×3×3 mesh, with the cells as VASP had relaxed them. The ions' part of κ is VASP's, with Born charges from a finite field at one k-point. The spectrum is VASP's, of independent electrons on a 3×3×3 mesh, with the empty bands raised by HSE06's shift. Tauc's line is fitted where α is 30,000 to 200,000 per cm, and no gap is given where it ends well below the cells' lowest transitions. The index is at 633 nm, from our DFT code's ε∞, with that spectrum's dispersion.", "check_against_measurements": {"summary": "Against measurements on dense films and bulk glasses of oxides and oxynitrides, this method's mean error, and its root-mean-square error in a change, were: density 1% low and 5% (45 cases); Young's modulus 18% low and 21% (29 cases); index 1% high and 3% (34 cases); dielectric constant κ 3% low and 37% (76 cases); Tauc gap 13% low and 23% (31 cases, and 1 with no value). Over amorphous materials of all sorts, they were 1% high and 2% for 50 bond lengths, and 1% high and 13% for 53 coordination numbers. No formation energy or thermal conductivity was compared. Those cases had ε∞ from VASP's finite field at one k-point, so the index and κ with our DFT code's ε∞ haven't been compared with measurements.", "properties": {"density": {"bar": "met", "least_change_taken_as_resolved": "12%"}, "Young's modulus": {"bar": "missed, with an error in a change of 21% (23% among films), against a bar of 11% and 64% for predicting no change", "least_change_taken_as_resolved": "26%"}, "refractive index": {"bar": "missed, with an error in a change of 4.1% among films, against a bar of 3.5% and 19% for predicting no change", "least_change_taken_as_resolved": "7%"}, "dielectric constant κ": {"bar": "missed, with an error in a change of 37% (45% among films), against a bar of 15% and 90% for predicting no change", "least_change_taken_as_resolved": "57%"}, "mean bond length": {"bar": "missed, with an error in a change of 2.7% among films, against a bar of 2% and 22% for predicting no change", "least_change_taken_as_resolved": "4%"}, "mean coordination number": {"bar": "missed, with an error in a change of 13% (15% among films), against a bar of 10% and 69% for predicting no change", "least_change_taken_as_resolved": "17%"}}}, "atoms_in_the_cell": {"In": 4, "O": 58, "Sn": 13, "Zn": 26}, "density_g_per_cm3": 6.087, "youngs_modulus_gpa": 118.784, "mean_coordination": 4.837, "mean_bond_length_angstrom": 2.035, "formation_energy_ev_per_atom": -1.661, "static_dielectric_constant": 13.506, "refractive_index": 2.166, "bulk_modulus_gpa": 123.075, "shear_modulus_gpa": 44.351, "electronic_dielectric_constant": 4.33, "hse06_gap_between_levels_at_gamma_ev": 2.087, "failures": [], "structure_from_the_learned_potential": {"cubic_cell_side_angstrom": 10.843, "positions_angstrom": {"In": [[2.803, 4.742, 10.263], [8.259, 5.406, 5.283], [5.238, 7.503, 10.117], [10.802, 7.631, 5.369]], "O": [[8.994, 1.103, 6.508], [2.751, 5.052, 1.504], [4.375, 9.022, 0.457], [3.87, 6.235, 9.236], [0.709, 3.224, 7.105], [9.961, 10.1, 3.537], [5.112, 0.923, 8.935], [4.264, 1.213, 3.819], [2.411, 0.221, 9.478], [9.93, 6.746, 8.444], [7.048, 9.625, 5.6], [1.251, 0.521, 6.319], [8.33, 5.72, 2.769], [6.767, 2.82, 1.36], [4.618, 4.066, 3.403], [4.923, 4.118, 6.601], [7.332, 5.686, 7.132], [8.827, 7.365, 4.926], [4.401, 7.405, 6.339], [2.061, 5.523, 7.352], [7.762, 5.119, 10.602], [7.128, 10.067, 8.428], [3.264, 1.987, 7.235], [10.392, 5.372, 5.872], [9.919, 0.967, 1.337], [4.582, 3.539, 10.158], [9.486, 3.958, 8.686], [0.718, 4.341, 3.3], [10.131, 9.195, 10.016], [7.309, 7.585, 10.088], [1.863, 2.111, 2.132], [7.736, 8.567, 2.347], [1.824, 7.566, 0.386], [2.063, 2.767, 9.717], [1.53, 10.17, 1.082], [4.264, 0.974, 1.066], [2.364, 10.059, 3.879], [4.058, 8.786, 8.756], [1.916, 8.053, 6.009], [4.126, 10.237, 6.073], [3.571, 7.25, 3.3], [1.459, 8.37, 8.797], [0.767, 5.303, 9.873], [10.596, 0.812, 8.903], [9.711, 3.814, 1.499], [7.238, 2.471, 8.97], [2.381, 2.994, 4.903], [10.109, 9.359, 6.465], [5.743, 6.718, 1.372], [0.549, 7.397, 3.272], [7.566, 3.646, 4.429], [5.302, 9.13, 3.803], [7.615, 10.551, 0.394], [6.283, 6.405, 4.529], [7.228, 0.752, 3.348], [6.15, 1.705, 5.898], [9.809, 6.751, 0.806], [10.182, 2.091, 4.28]], "Sn": [[2.996, 0.991, 5.41], [3.755, 1.699, 10.152], [10.754, 2.441, 2.423], [3.537, 8.608, 4.864], [0.122, 5.034, 7.85], [1.424, 1.612, 8.094], [2.699, 3.727, 3.018], [2.927, 7.334, 7.706], [7.786, 6.739, 1.11], [0.128, 7.289, 10.124], [8.487, 10.563, 2.192], [2.633, 9.27, 10.378], [7.158, 8.202, 4.283]], "Zn": [[5.563, 3.275, 4.903], [10.326, 5.792, 2.544], [10.412, 0.238, 5.288], [3.008, 3.916, 6.669], [5.8, 0.093, 4.802], [2.911, 0.371, 2.312], [0.067, 0.115, 10.753], [2.078, 6.791, 2.161], [5.584, 5.921, 6.443], [8.09, 5.945, 8.808], [7.829, 3.859, 2.461], [0.743, 9.334, 2.767], [0.356, 3.563, 5.179], [8.021, 1.834, 5.012], [5.177, 10.132, 7.796], [8.309, 10.113, 6.905], [9.617, 4.237, 10.544], [5.699, 2.486, 7.646], [6.508, 3.61, 10.474], [8.989, 2.168, 8.102], [6.886, 0.766, 9.818], [0.02, 9.685, 8.149], [5.659, 1.622, 2.275], [5.084, 5.879, 3.061], [4.836, 8.433, 2.131], [8.195, 9.281, 9.846]]}}, "structure_relaxed_by_dft": {"cubic_cell_side_angstrom": 10.81, "positions_angstrom": {"In": [[2.792, 4.742, 10.226], [8.232, 5.393, 5.237], [5.235, 7.488, 10.075], [10.765, 7.608, 5.349]], "O": [[8.973, 1.089, 6.486], [2.753, 5.029, 1.497], [4.378, 9.008, 0.45], [3.871, 6.215, 9.193], [0.704, 3.22, 7.084], [9.918, 10.05, 3.531], [5.085, 0.917, 8.918], [4.248, 1.209, 3.803], [2.37, 0.226, 9.463], [9.904, 6.744, 8.41], [6.996, 9.571, 5.623], [1.247, 0.505, 6.312], [8.304, 5.689, 2.764], [6.746, 2.781, 1.341], [4.617, 4.031, 3.378], [4.91, 4.11, 6.587], [7.328, 5.682, 7.094], [8.799, 7.353, 4.897], [4.394, 7.393, 6.317], [2.052, 5.514, 7.33], [7.751, 5.106, 10.582], [7.11, 10.052, 8.411], [3.257, 1.985, 7.222], [10.359, 5.358, 5.84], [9.89, 0.95, 1.337], [4.561, 3.538, 10.135], [9.438, 3.957, 8.635], [0.722, 4.329, 3.289], [10.112, 9.176, 9.996], [7.298, 7.564, 10.045], [1.862, 2.091, 2.107], [7.7, 8.536, 2.334], [1.846, 7.52, 0.371], [2.034, 2.773, 9.69], [1.523, 10.123, 1.086], [4.242, 0.966, 1.061], [2.339, 10.037, 3.879], [4.049, 8.771, 8.723], [1.905, 8.031, 5.988], [4.107, 10.205, 6.063], [3.559, 7.219, 3.298], [1.454, 8.344, 8.769], [0.746, 5.28, 9.848], [10.543, 0.822, 8.87], [9.684, 3.794, 1.48], [7.213, 2.47, 8.949], [2.372, 2.975, 4.887], [10.078, 9.318, 6.45], [5.72, 6.694, 1.351], [0.553, 7.37, 3.265], [7.548, 3.623, 4.411], [5.278, 9.117, 3.786], [7.58, 10.508, 0.401], [6.257, 6.381, 4.506], [7.212, 0.749, 3.355], [6.12, 1.694, 5.888], [9.787, 6.765, 0.826], [10.153, 2.071, 4.262]], "Sn": [[2.988, 0.987, 5.402], [3.729, 1.701, 10.124], [10.722, 2.426, 2.406], [3.524, 8.583, 4.846], [0.114, 5.029, 7.816], [1.412, 1.613, 8.073], [2.696, 3.7, 3.002], [2.921, 7.323, 7.679], [7.766, 6.725, 1.109], [0.13, 7.271, 10.097], [8.455, 10.525, 2.189], [2.633, 9.243, 10.348], [7.124, 8.18, 4.273]], "Zn": [[5.561, 3.276, 4.893], [10.295, 5.771, 2.542], [10.384, 0.226, 5.27], [2.997, 3.916, 6.65], [5.782, 0.089, 4.797], [2.903, 0.348, 2.308], [0.078, 0.13, 10.714], [2.071, 6.761, 2.155], [5.572, 5.911, 6.43], [8.064, 5.933, 8.778], [7.799, 3.828, 2.44], [0.73, 9.298, 2.75], [0.344, 3.55, 5.162], [8.002, 1.819, 4.999], [5.186, 10.105, 7.763], [8.292, 10.069, 6.892], [9.606, 4.221, 10.494], [5.675, 2.479, 7.631], [6.487, 3.615, 10.438], [8.955, 2.152, 8.081], [6.855, 0.774, 9.814], [0.037, 9.668, 8.119], [5.623, 1.62, 2.288], [5.066, 5.844, 3.037], [4.827, 8.399, 2.119], [8.184, 9.259, 9.808]]}}, "run_times": ["r²SCAN response to a field in our DFT code, 4 runs (99 to 101 atoms): 30 to 33 s each on one H100."]}